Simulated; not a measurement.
{"formula": "MnRhSb", "space_group": "F-43m", "property": "relaxed structure and formation energy", "method": {"name": "r²SCAN", "program": "dft", "known_error": "On magnetic metals in our tests, it missed measured formation enthalpies by 0.08 eV per atom and volumes by 2% on average."}, "notes": ["A learned potential took the relaxation's first steps, and DFT finished it. No distortion of lower symmetry was looked for, except any that an order of spins or orbitals brings, so the crystal may be unstable against one.", "The values with spin–orbit coupling rest on a further run, with no atom moved and the spins started along c. All the others leave it out.", "The hull is built from a list of measured and predicted phases of these elements, in the same method. Most of those were relaxed by a learned potential and then loosely by DFT, which in a few left the potential's cell as it was.", "In our tests the cohesive energies of 22 transition metals missed by 0.4 eV per atom on average, and a compound carries its elements' errors in proportion.", "The states at the Fermi level are averaged over about 0.1 eV.", "The formation energy is relative to antiferromagnetic δ-Mn (lower in r²SCAN than its usual form), fcc Rh and rhombohedral Sb.", "A real form can lie above another if it is made at high pressure or temperature. DFT can also misrank two forms, as r²SCAN puts rutile above anatase, and hcp Co above bcc.", "The relaxed crystal is itself among the listed phases, one from the Materials Project.", "r²SCAN can give a metal moments that are too large, or that the real one lacks, and can choose the wrong order.", "r²SCAN's large moments on Mn made several metals' volumes over 5% too large in our tests."], "caution": "Some of these results are doubtful; see the notes after them.", "structure": {"cell": {"a": 6.1}, "sites": [["Mn", "4a", 0, 0, 0], ["Rh", "4c", 0.25, 0.25, 0.25], ["Sb", "4b", 0.5, 0.5, 0.5]], "relaxed_in": "r²SCAN", "before_relaxation": {"source": "a measured one from the Crystallography Open Database", "space_group": "F-43m", "cell": {"a": 6.145}, "sites": [["Mn", "4a", 0, 0, 0], ["Rh", "4c", 0.25, 0.25, 0.25], ["Sb", "4b", 0.5, 0.5, 0.5]]}}, "values": {"formation_energy_eV_per_atom": -0.462, "energy_above_hull_meV_per_atom": 27, "cohesive_energy_eV_per_atom": 4.2, "band_gap_eV": 0.0, "states_at_fermi_level_per_eV_per_atom": 0.58, "unenhanced_sommerfeld_coefficient_mJ_per_K2_per_mol_of_atoms": 1.36, "density_g_per_cm3": 8.18, "volume_Å3_per_atom": 18.92, "magnetic_order": "ferromagnetic", "kind_of_order_is_decided_in_this_method": false, "net_moment_μB_per_formula_unit": 3.69, "formation_energy_with_spin_orbit_eV_per_atom": -0.457, "band_gap_with_spin_orbit_eV": 0.0, "states_at_fermi_level_with_spin_orbit_per_eV_per_atom": 0.58, "dimensions_of_bonding": 3, "is_polar": false, "nearest_neighbours_Å": {"Mn–Rh": 2.64, "Rh–Sb": 2.64}, "neighbours": {"Mn": "4 Rh at 2.64 Å and 6 Sb at 3.05 Å", "Rh": "4 Mn at 2.64 Å and 4 Sb at 2.64 Å", "Sb": "4 Rh at 2.64 Å and 6 Mn at 3.05 Å"}, "lowest_mixture_of_other_formulas": [{"formula": "RhSb2", "space_group": "P2_1/c", "share_of_atoms": 0.467, "formation_energy_eV_per_atom": -0.505, "structure_is_from": "the Materials Project"}, {"formula": "Mn3Rh", "space_group": "Pm-3m", "share_of_atoms": 0.356, "formation_energy_eV_per_atom": -0.331, "structure_is_from": "the Materials Project"}, {"formula": "Mn3Rh4Sb", "space_group": "I4/mmm", "share_of_atoms": 0.178, "formation_energy_eV_per_atom": -0.53, "structure_is_by_analogy": true}], "energy_above_that_mixture_meV_per_atom": -14}, "measured": ["Measured at an unlisted temperature: a = 6.145 Å (Journal of the Japan Institut of Metals 36, 680, 1972; COD 1538780). The relaxed volume is 2.2% smaller.", "Measured: saturation moment per atom 1.21 μB (C1_b half-Heusler).", "Measured: volume 19.34 Å³/atom (diffraction)."], "notes_on_the_results": {"notes": ["The crystal lies 27 meV per atom above another structure of this formula, one built by analogy with a form of MnCoSb, in space group Fm-3m. That structure has a formation energy of −0.489 eV per atom and 18.5 Å³ per atom, and is listed with 24 atoms in its primitive cell. On its own mesh of k-points, that structure's gap is zero in r²SCAN (a full calculation may find another magnetic order, and a gap that differs by about 1 eV).", "The magnetic order is undecided, since the lowest states are too close to rank with confidence."]}, "run_times": {"relaxation_and_ground_state": ["r²SCAN single point, 7 runs (spin-polarised): from 3 s (3 atoms, 6×6×6 k-mesh) to 52 s (12 atoms, 256 k-points, light settings) on 4 vCPUs (AMD EPYC), summing to 2.2 min.", "r²SCAN single point, 3 runs (spin-polarised): from 33 s (6 atoms, 2,048 k-points) to 38 s (12 atoms, 1,024 k-points) on 16 vCPUs (AMD EPYC), summing to 1.8 min.", "r²SCAN relaxation (3 atoms, 9×9×9 k-mesh, spin-polarised, 5 steps): 27 s on 4 vCPUs (AMD EPYC).", "r²SCAN relaxation, 4 runs (spin-polarised): from 22 s (3 atoms, 16×16×16 k-mesh, 4 steps) to 55 s (12 atoms, 243 k-points, 5 steps) on 16 vCPUs, summing to 2.5 min.", "r²SCAN single point with band energies (3 atoms, 16×16×16 k-mesh, bands at 132 k-points, spin-polarised): 31 s on 4 vCPUs (AMD EPYC).", "r²SCAN single point with density of states (3 atoms, 13×13×13 k-mesh, spin-polarised): 18 s on 4 vCPUs (AMD EPYC).", "r²SCAN+SOC single point with density of states (3 atoms, 13×13×13 k-mesh): 2.5 min on 4 vCPUs (AMD EPYC).", "Together these used 92 vCPU-minutes."]}}